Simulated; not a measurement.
{"formula": "KAgMgS2", "space_group": "P2/c", "property": "Bader charges", "method": {"name": "r²SCAN+rVV10, with Bader's analysis of the density", "program": "our DFT code", "known_error": "In our tests on over 100 crystals, our DFT code's and VASP's mean charges of an element differed by 0.01 e in the median, and by about 0.3 e at most, in perchlorates, where our DFT code's match a calculation with all the electrons."}, "notes": ["A Bader charge is not an oxidation state: in a salt it's usually smaller, and in an alloy it also counts how the atoms share the space.", "Our own script averages the atoms' charges, and gives any maximum of the density on a bond between two like atoms of a non-metal or metalloid to those atoms.", "The remaining notes are on the crystal's structure and ground state.", "r²SCAN+rVV10 puts Cu's and Ag's filled d levels too high, so such a compound's gap is typically 0.6 to 1.1 eV too narrow, and can close."], "values": {"mean_charges_e": {"K": 0.85, "Ag": 0.19, "Mg": 1.66, "S": -1.35}, "mean_basin_volumes_Å3": {"K": 22.9, "Ag": 23.9, "Mg": 6.0, "S": 34.9}}, "structure": {"cell": {"a": 7.188, "b": 5.886, "c": 6.139, "beta": 109.46}, "sites": [["K", "2e", 0, 0.2646, 0.25], ["Ag", "2b", 0.5, 0.5, 0], ["Mg", "2f", 0.5, 0.9982, 0.25], ["S", "4g", 0.2726, 0.1975, 0.9118]], "relaxed_in": "r²SCAN+rVV10", "starting_structure": "a calculated one from the Alexandria database"}, "ground_state": {"method": "r²SCAN+rVV10", "program": "our DFT code", "energy_above_hull_meV_per_atom": 34, "magnetic_order": "none"}, "run_times": {"this_property": ["Our DFT code, r²SCAN+rVV10 single point with Bader charges (10 atoms, 160 k-points): 6 s on 16 vCPUs (Intel Xeon)."]}}